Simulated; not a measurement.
{"formula": "NbCo5Al4", "space_group": "P4/mmm", "property": "magnetic ground state among collinear orders", "method": {"name": "r²SCAN", "program": "dft", "known_error": "On metals of V to Ni other than oxides and halides in our tests, it told rightly whether a magnet has a net moment or is an antiferromagnet in 82 of 96, made strong magnets' net moments 14% too large on average, and gave moments to 13 of 22 that have no magnetic order. Its competing phases and elements may have used any of our builds. Put on one zero, their energies agreed within 0.13 meV per atom in nine of ten, but about one magnetic run in fifty ended in another state."}, "notes": ["The moments are spins alone, and a site's is that within a sphere whose radius is about 0.4 of its atom's shortest bond.", "A label such as Co1 counts that element's sites, in the structure's order.", "r²SCAN puts the magnetic metals Cr, Fe and Co too low in energy beside many of their compounds, so one that has been made can seem unstable, most of all where that element is among its competing phases.", "Plain r²SCAN's moments in the antiferromagnetic metals that we tested were about right where the measured ones are large, but 1 to 2 μB too high where those are about 2 μB or less. Plain r²SCAN also gives moments, small or large, to many metals that have no magnetic order."], "caution": "Some of these results are doubtful; see the notes after them.", "values": {"magnetic_order": "antiferromagnetic", "kind_of_order_is_decided_in_this_method": true, "net_moment_μB_per_formula_unit": 0.0, "site_moments_μB": {"Co1": [0.48, -0.48], "Co2": [1.2, -1.2], "Co3": [0.51, -0.51]}, "list_of_orders": [{"order": "the ground state's order (spins opposed in all of the Co1–Co1 pairs at 2.79 Å, none of the Co1–Co3 pairs at 2.84 Å and all of the Co2–Co2 pairs at 3.64 Å)", "energy_meV_per_magnetic_atom": -40}, {"order": "spins opposed in all of the Co1–Co1 pairs at 2.79 Å, none of the Co1–Co3 pairs at 2.84 Å and none of the Co2–Co2 pairs at 3.64 Å", "energy_meV_per_magnetic_atom": -19.1}, {"order": "spins opposed in half of the Co1–Co1 pairs at 2.79 Å and all of the Co2–Co2 pairs at 3.64 Å (0.3 to 1.1 μB on only 3/5 of the Co)", "energy_meV_per_magnetic_atom": -16.5}, {"order": "weak moments (0.1 μB on Co)", "energy_meV_per_magnetic_atom": 0}]}, "structure": {"cell": {"a": 2.821, "c": 15.091}, "sites": [["Nb", "1a", 0, 0, 0], ["Co", "1d", 0.5, 0.5, 0.5], ["Co", "2h", 0.5, 0.5, 0.1176], ["Co", "2h", 0.5, 0.5, 0.311], ["Al", "2g", 0, 0, 0.2144], ["Al", "2g", 0, 0, 0.405]], "relaxed_in": "r²SCAN", "starting_structure": "a calculated one from the Alexandria database"}, "ground_state": {"method": "r²SCAN", "program": "dft", "energy_above_hull_meV_per_atom": 61}, "notes_on_the_results": {"notes": ["By their coarse meshes of k-points, the list's energies can be several meV off.", "Spins are opposed in all of the Co2–Co2 pairs at 2.82 Å and in all of the Co3–Co3 pairs at 2.82 Å.", "This is the lowest state found from 31 collinear starts. The list's distances and energies, per magnetic atom, are from rougher runs with fewer k-points, on the structure relaxed from parallel spins. With the two compared states relaxed and with the full k-points, this state lies 52 meV per magnetic atom below the state with weak moments. The list leaves out further states, from −5.3 up. The atoms that count as magnetic here are 4/5 of the Co."]}}